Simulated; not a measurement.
{"formula": "Ca2InSn", "space_group": "P4/mmm", "property": "plasma frequency and Fermi velocity", "method": {"name": "r²SCAN", "program": "The DFT code and BoltzTraP2 26.3.1", "known_error": "In our tests on 28 metals, its plasma frequencies missed the measured ones by 13% in the median and were mostly too high, most of all in the magnets Fe and FeSn, at 1.7 and 2.6 times the measured."}, "notes": ["BoltzTraP2 interpolated the bands from 175 irreducible k-points. The sums over the Fermi surface are at 300 K, without spin–orbit coupling. The plasma frequency is Drude's, unscreened. All electrons are taken to have one mean free path λ, which isn't calculated. Correlations that make electrons heavier are left out."], "structure": {"cell": {"a": 3.884, "c": 7.514}, "sites": [["Ca", "2g", 0, 0, 0.2532], ["In", "1c", 0.5, 0.5, 0], ["Sn", "1d", 0.5, 0.5, 0.5]], "relaxed_in": "r²SCAN", "starting_structure": "a calculated one from the Alexandria database"}, "values": {"plasma_frequency_eV": 5.78, "rms_fermi_velocity_1e5_m_per_s": 9.03, "resistivity_times_mean_free_path_1e-16_ohm_m2": 13.7, "lowest_plasma_frequency_eV": 5.45, "highest_plasma_frequency_eV": 5.94, "resistivity_times_mean_free_path_along_best_axis_1e-16_ohm_m2": 13.0, "resistivity_times_mean_free_path_along_worst_axis_1e-16_ohm_m2": 15.3}, "ground_state": {"method": "r²SCAN", "program": "dft", "energy_above_hull_meV_per_atom": 82, "magnetic_order": "none"}, "notes_on_the_results": {"notes": ["The plasma frequency is 5.94 eV in the ab plane and 5.45 along c, with a root mean square of 5.78. On their own k-mesh, these sums have 0.44 states per eV and atom at the Fermi level.", "The resistivity times λ is 13.0 × 10⁻¹⁶ Ω m² in the ab plane and 15.3 along c, with a harmonic mean of 13.7.", "The remaining notes are on the crystal's structure and ground state.", "Another structure of this formula, one from Alexandria in space group P2_1/m, lies 64 meV per atom below the crystal."]}, "run_times": {"this_property": ["r²SCAN single point with band energies, 3 runs (4 atoms, 384 k-points): from 7 s (bands at 75 k-points) to 10 s (bands at 320 k-points) on 4 vCPUs (AMD EPYC), summing to 25 s.", "BoltzTraP2, band interpolation and Boltzmann transport, 2 runs (4 atoms, 5 bands): 10 s (75 irreducible k-points) and 13 s (175 irreducible k-points) on 4 vCPUs (Intel Xeon).", "Together these used 3.2 vCPU-minutes."]}}